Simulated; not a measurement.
{"formula": "TiVS3", "space_group": "R-3", "property": "magnetic ground state among collinear orders", "method": {"name": "r²SCAN", "program": "dft", "known_error": "On insulators without a U in our tests, it told rightly whether a magnet has a net moment or is an antiferromagnet in 124 of 135, missed measured ordered moments by 0.4 μB on average, and gave an order to 9 of 22 that really have none. Its competing phases and elements may have used any of our builds. Put on one zero, their energies agreed within 0.13 meV per atom in nine of ten, but about one magnetic run in fifty ended in another state."}, "notes": ["The moments are spins alone, and a site's is that within a sphere whose radius is about 0.4 of its atom's shortest bond."], "caution": "Some of these results are doubtful; see the notes after them.", "values": {"magnetic_order": "antiferromagnetic", "kind_of_order_is_decided_in_this_method": true, "net_moment_μB_per_formula_unit": 0.0, "site_moments_μB": {"Ti": [0.08, -0.08], "V": [1.96, -1.96]}, "list_of_orders": [{"order": "the ground state's order (spins opposed in all of the V–V pairs at 3.50 Å and none at 5.43 Å)", "energy_meV_per_magnetic_atom": -103}, {"order": "spins opposed in all of the V–V pairs at 3.50 Å and all at 5.43 Å", "energy_meV_per_magnetic_atom": -92}, {"order": "spins opposed in 2/3 of the V–V pairs at 3.50 Å, half of the Ti–V pairs at 4.48 Å and all of the V–V pairs at 5.43 Å", "energy_meV_per_magnetic_atom": -48}, {"order": "parallel spins (0.6 μB on Ti)", "energy_meV_per_magnetic_atom": 0}]}, "structure": {"cell": {"a": 6.048, "c": 16.766}, "sites": [["Ti", "6c", 0, 0, 0.1651], ["V", "6c", 0, 0, 0.3384], ["S", "18f", 0.0039, 0.327, 0.7503]], "relaxed_in": "r²SCAN", "starting_structure": "a calculated one from the Alexandria database"}, "ground_state": {"method": "r²SCAN", "program": "dft", "energy_above_hull_meV_per_atom": 39}, "notes_on_the_results": {"notes": ["By their coarse meshes of k-points, the list's energies can be several meV off.", "The crystal's relaxation began in space group P-1 with 10 atoms in the primitive cell, and ended within 0.03 Å of the higher symmetry of space group R-3.", "Spins are opposed in all of the V–V pairs at 3.50 Å.", "This is the lowest state found from 17 collinear starts. The list's distances and energies, per V, are from rougher runs with fewer k-points, on the structure relaxed from parallel spins. With the two compared states relaxed and with the full k-points, this state lies 119 meV per V below parallel spins. The list leaves out further states, from −47 up.", "Calculated moments can open a gap as narrow as this crystal's in one that is really a metal, as r²SCAN's do in TaSe₂, though a real gap may also be wider."]}}